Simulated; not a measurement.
{"film": "Ni", "face": "Ni(111)", "precursor": "NiCl2", "co_reactants": ["SiH4"], "about": "A calculated cycle of thermal atomic layer deposition (ALD), in growth on one face of the film itself, so it says nothing of nucleation on another material. Its values are calculated, and use a measurement only where they say so. The precursor and the process may never have been tried, and volatility wasn't calculated. * marks an adsorbed species, (g) a gas and (s) a solid. Formulas show which atoms are joined, and no multiple bonds.", "caveat": "In rev-vdW-DF2's tests of this slab with Cl, CO and an adatom, a finer k-mesh than the energies' moved an energy of adsorption by up to 0.01 eV (0.8%), a wider cell (where the site was the same) by 0.007 eV (0.4%), and more held layers by 0.01 eV (0.6%), where the percentages are of those energies' mean size. r²SCAN+rVV10 makes the clean slab a stronger magnet than rev-vdW-DF2 does (0.81 μB an atom against 0.65), and can stand apart on it: counted from CH₄ and H₂, it puts a C atom 0.48 eV higher, against at most 0.13 on the pure metals without spin.", "series": ["Thermal ALD on Ni(111) with SiH4, in which the metal's precursor changes", "Thermal ALD on Ni(111) from NiCl2, in which the co-reactant changes", "Thermal ALD from NiCl2 and SiH4, in which the film or its face changes"], "conditions": "NiCl2 at 10 Pa for 2 s, then SiH4 at 100 Pa for 10 s, each followed by 5 s in vacuum. Single NiCl2 units are in equilibrium with larger molecules, which are taken to land as such units with no barrier.", "method": {"slab": "The slab was cut from the crystal at rev-vdW-DF2's lattice (a = 3.497 Å), and is 6.1 Å thick, with its lowest 50% of atoms held. It's a magnet in rev-vdW-DF2, with up to 0.7 μB on an atom, and the learned potentials that proposed its structures take no spin.", "dft": "Plane-wave PAW DFT in our DFT code. Each adsorbed fragment and each step was calculated alone on a slab about 11 to 14 Å wide. Learned potentials proposed poses and paths, and rev-vdW-DF2 gave the structures and the adsorbates' harmonic vibrations. r²SCAN+rVV10, optB88-vdW and RPBE are single points on those. optB88-vdW is close kin to rev-vdW-DF2, so their agreement shows little. RPBE has no dispersion, and can leave a molecule unbound on those structures, which acts as a false barrier to its landing, so its kinetics means little for bulky precursors.", "network": "The steps were listed by rule: the loss of each ligand, the scissions of small fragments, chosen transfers of H and of ligands, and the ways to volatile products. A step outside that list may be faster. A metal complex or silane that any of our cycles doses is taken only in the pose in which it lands, even where a step makes it on the face. Some have a form that is lower by 0.2 to about 2 eV, so such a step can be far too slow.", "rates": "Harmonic transition-state theory, on the adsorbates' own modes less a saddle's lowest, with those under 50 cm⁻¹ raised to that, and ideal gases with their full entropy. There's no tunnelling, and equivalent paths count once. Diffusion and a molecule's landing in its adsorbed state are assumed to have no barrier. An atom joins or leaves a solid, with no barrier, as a bare adatom. On a flat face a lone one usually lies well above the solid, so the last ligand may leave more easily at a real step or island. A metal atom can also do so with one of the face's O, as at a kink, and in a further run with one halogen. Either can give etching, which may or may not be real. Where DFT's layers of a compound film's own elements, or of Al or Zn, gather into islands, atoms also pass straight between those and the solids, which can speed etching as well as growth, though a step's values are a lone adatom's. Other atoms first have to leave theirs.", "simulation": "Our own mean-field rate equations, with 15 sites a nm² and nothing fitted to measurements, ran from the clean face for up to 100 cycles. Residues can go on building up for thousands, so even a growth that isn't marked as still changing may later fall, or stop. By-products never return, one with a metal, Si or B but no C or H leaves no faster than its vapour pressure in that functional allows (where it isn't also a reactant, and the calculated solids and 100 Pa of O2 can make it up; RPBE's is often many powers of ten above the others', and can give false etching), and the face keeps its structure. In a cycle, residues stay on top and block the face, and a solid that their chemical potentials favour is only noted. The precursor was also run by itself, on the steps that all its cycles on this face share, and once more with its metal's carbides, nitrides, oxides and phosphides free to grow and one atomic layer of the film within reach. Any carbon of its own can also become graphite, with no barrier, in a third such run, and in no other. In those three its own O, and its N except on a nitride, are crowded as its other fragments are. No other solid has a surface of its own, so the model can miss the growth of an oxide that ends a real window. The cycles ended sooner only where they repeated exactly, or were very slow to integrate. Any others are marked as still changing if their deposit varied by over 5% plus 0.005 atoms a nm² in the last 30, unless they swing. A swing's mean can depend on the time steps. Si or B that nothing takes up stays adsorbed, so its dose limits itself by assumption. Bare foreign adatoms that are under 1e-20 a site name no solid, unless the face also holds islands of them, or bare carbon chains.", "crowding": "A fragment's binding weakens as in DFT's layers of it, or of one with the same two or more atoms other than H, and steeply beyond the densest, which a small cell can make too sharp for a large ligand. Any other, and NH3, is raised by the layer's spreading pressure times its van der Waals footprint, and if it's volatile by at most its binding. Any attraction in DFT's layers is left out, unless single atoms gather into islands. A gas with a calculated vapour pressure counts as volatile above 1e-4 Pa, a sharp switch that can itself start or stop the growth. Only this cycle's own layers lend their curves, so another cycle on this face may crowd the same fragment differently. A molecule that may lie on top of the layer takes almost no room, so one that evaporates slowly can pile up past a layer. A metal complex's saddle is raised as its reactants are, and any other by the mean of its two sides. There are no hydrogen bonds between unlike species, so NH3 and H2O are hindered too much. In 5678 of our rev-vdW-DF2 calculations of a fragment or a saddle in a layer of another, made after this rule was chosen, the mean rise was 0.52 eV, and 0.80 eV by this rule, whose mean error was 0.50 eV (77% of the rises' mean size). 40% of those layers were of O, CO, Cl or F, and 75% on pure metals. A full layer can jam, since a step's products need their whole size in it, which can give a false lack of growth. Growth can be very sensitive to those sizes: making one residue 7% smaller cut one cycle's a hundredfold, and giving fragments that differ only in H their own sizes, in place of one, moved some onsets by over 200 K, in several functionals alike. The model also assumes that H crowds only H, that bare metal atoms crowd only each other, that a co-reactant's own O, N, halogen, Si, B, Al or Zn species crowd only each other (but for O beside a halide or oxide precursor), and that all the rest crowd each other. In DFT's layers those groups do crowd each other. The assumption stands in for a real layer's defects and for reactions on top of it, so the groups' amounts can add up to more than a real face holds. One further run has a single group."}, "checks_against_measurements": ["This model missed our pass mark against published processes (70% of each outcome right, and temperatures within 50 K, better than guessing their median and 75% in order). So did an earlier version, whose cases guided its changes. It ran at its own doses, on flat faces, and is fitted to no case, but wasn't built blind to any. Growth counted, self-limited or not, at any temperature that the paper tried, unless one foreign solid stayed favoured. The figures are rev-vdW-DF2's. Its new cases are too few for a pass. Of 6 processes that grew the metal, it grew it in 3, but all of those are just old cases with one more dose. In 6 that grew an oxide or a nitride, it grew no metal, but nothing else either. For 7 precursors, its temperatures of decomposition were a mean 219 K from the published ones (42% of the absolute temperature; +162 K with its sign), or 120 K (23%; +40 K) if their carbon can become graphite, against 85 K for guessing their median. Many of the published ones are only upper bounds, and one is disputed. On the old cases, which are no test of the changes, it grew the metal in 19 of the 24 that did (RPBE in 4, and rev-vdW-DF2 in 2 if every adsorbate crowds every other), and wrongly in 3 of the 11 that didn't. It was off by 78 K (16%; +58 K) in 18 lowest reported temperatures of growth, against 47 K for guessing, and by 267 K (50%; +255 K) in 8 of decomposition, or 126 K (24%; +37 K) with graphite, against 86 K. Temperatures outside 50 to 650 °C count as those ends, and without graphite 9 of the 15 precursors didn't decompose below 650 °C. Most of the processes that grew the metal burn the ligands of Ru, Rh or Ir, and none confirms the model's growth from a chloride, or of a silicide or an aluminide.", "The model also missed our pass mark on published processes for Co, Cu, Ni, Pt, W and four nitrides, with no silicide or aluminide among them. They were listed beforehand, but the model was then changed after runs on closely related cycles, and a few weren't calculated. In rev-vdW-DF2 it grew the metal in 13 of 15 that did (7 if every adsorbate crowds every other, and 4 in RPBE), though two of those were only a Cu precursor's own decomposition. The count stayed at 13 until more of nitrogen's steps were added, which made it 14, but that came after these results had been seen, so the gain is no test. It grew the metal in just 2 of 12 more that had been set aside as poorer tests. It grew a conducting nitride in 2 of 10 that did, and only from 450 °C. Of 28 that gave an oxide, another nitride or nothing, it wrongly grew the conductor in 11 (4 with that crowding), and nothing in 14. With O₂ or O₃ as the only co-reactant, all 12 processes of Co, Cu, Ni and W really gave oxides, but it gave the metal in 7. It was off by a mean 122 K (23% of the absolute temperature; +89 K with its sign) in 11 lowest reported temperatures of growth, most of all on the nitrides, against 79 K for guessing their median. In 11 temperatures of decomposition, many only bounds and none on Cu or Ni, it was off by 264 K (51%; +264 K), or 135 K (26%; +84 K) with graphite, against 66 K. Those figures count as 650 °C the 2 that didn't grow below that, and the 7 that didn't decompose (1 with graphite).", "Against the tabulated enthalpies of 26 whole reactions of 12 precursors (halides, carbonyls and RuO₄), for each molecule of precursor, the mean absolute error was 1.57 eV (47% of the mean size) in rev-vdW-DF2, 1.59 (47%) in r²SCAN+rVV10, 1.94 (57%) in optB88-vdW and 1.76 (52%) in RPBE. Every one was too far uphill in every method, so the methods' spread doesn't show this error. VASP repeated three of them in all but RPBE, and was a further 0.05 to 0.36 eV uphill (2% to 13% of the error). In rev-vdW-DF2, 93 differences between them of over 0.3 eV (5.1 on average) were 15% off, and 95% had the right sign. So rev-vdW-DF2 missed our pass mark (0.5 eV and 15%). For 3 that burn two precursors' ligands, the mean absolute error was 5.53 eV (8.9% of the mean size) in rev-vdW-DF2, 4.46 (7.1%) in r²SCAN+rVV10, 5.67 (9.1%) in optB88-vdW and 4.88 (7.8%) in RPBE. So rev-vdW-DF2 missed our pass mark (the same).", "Against 15 barriers of small molecules on Ru, Rh, Ir and NiAl, derived from measurements (three are those of functionals that match molecular beams, one of them RPBE), the mean absolute error was 0.41 eV (46% of the mean size) in rev-vdW-DF2, 0.50 (55%) in r²SCAN+rVV10, 0.35 (39%) in optB88-vdW and 0.16 (18%) in RPBE. On average rev-vdW-DF2 put the 7 from the gas 0.56 eV (77%) too low, the 5 splittings on the surface 0.29 eV (31%) too low and the 3 recombinations 0.28 eV (22%) too high. In rev-vdW-DF2, 29 differences between them of over 0.2 eV (0.87 on average) were 58% off, and 86% had the right sign. So rev-vdW-DF2 missed our pass mark (0.2 eV and 25%, with differences under 50% off and 85% right in sign). RPBE met it. Trends between faces are barely tested. No measured case had a halogen, a precursor or a large ligand, or was on Mo or a silicide.", "Against 9 binding energies of H, O and small molecules on Ru, Rh and Ir, derived from measurements, the mean absolute error was 0.33 eV (29% of the mean size) in rev-vdW-DF2, 0.49 (43%) in r²SCAN+rVV10, 0.33 (29%) in optB88-vdW and 0.29 (25%) in RPBE. In rev-vdW-DF2, all of them were too strong. RPBE's error is mostly that of NH₃ and two alkanes, which it binds too weakly or not at all. In rev-vdW-DF2, 7 differences between them of over 0.2 eV (0.61 on average) were 25% off, and 100% had the right sign. So rev-vdW-DF2 missed our pass mark (0.2 eV and 25%, with differences under 50% off and 85% right in sign). Trends between faces are barely tested. No measured case had a halogen, a precursor or a large ligand, or was on Mo or a compound."], "this_network": {"fragments": 23, "steps": {"with a saddle": 19, "with no saddle on their lowest proposed path": 1, "with an estimated top": 4, "dropped, since a fragment of theirs falls apart by itself": 5, "left out for want of a value": 2}, "layers": 6, "left_out": ["NiCl2* + SiH3* → NiCl* + SiH3Cl*", "SiCl* + H* → HCl* + Si*"]}, "how_steps_are_given": "Each functional's list is the reaction energy and the barrier (electronic, in eV), and log10 of the rate constant per second at 200, 300 and 400 °C. All are for the bare face, and count from reactants that lie apart, so crowding changes them. A rate is the constant times each reactant's coverage, and a landing's is for one site at its dose's pressure. The bonds and the prefactor are rev-vdW-DF2's, and the prefactor goes with the electronic barrier at 300 °C. The lists of fastest steps rank only scissions, chosen transfers and desorption, and not additions or most other reverse steps, which may be faster.", "cycle": {"simulation": "rev-vdW-DF2's at 275 °C", "outcome": "self-limited growth", "its last cycle's balance for each Ni atom, to two figures, without traces but with side reactions, which an endless supply of gas can make huge": "0.12 [NiCl2]2(g) + 0.77 NiCl2(g) + 0.79 SiH4(g) → Ni(s) + 0.22 SiCl4(g) + 0.096 SiH2Cl2(g) + 0.42 SiCl2(g) + 1.4 H2(g)", "route": "One closed route along that cycle's net flows, for one unit of Ni. Others run beside it, so its net reaction needn't be the balance.", "net": {"reaction": "NiCl2(g) + SiH4(g) → Ni(s) + SiCl2(g) + 2 H2(g)", "electronic energy, and free energy at 200, 300 and 400 °C with each gas at 1 bar, in eV": {"rev-vdW-DF2": [-1.63, -2.17, -2.26, -2.36], "r²SCAN+rVV10": [-0.99, -1.53, -1.62, -1.72], "optB88-vdW": [-1.52, -2.06, -2.15, -2.25], "RPBE": [-1.04, -1.58, -1.67, -1.77]}, "agreement": "The functionals agree on the sign at 300 °C, where they differ by up to 0.64 eV, or 33% of its mean size.", "by_other_methods": {"about": "Enthalpy at 298 K, partly from measurement. The gases and the solid's free atoms are in each method, in Gaussians, with rev-vdW-DF2's vibrations. The atoms condense by their elements' measured enthalpies of sublimation (CRC Handbook, 2000), and a compound forms from its elements in rev-vdW-DF2. It has no spin–orbit coupling, whose lowering of a heavy atom would put deposition further downhill. No rate or simulation uses it. Against the tabulated enthalpies of 12 reductions of gaseous halides and oxides by H₂, the mean absolute error was 0.46 eV (20% of the mean size) in ωB97M-V, 0.55 (23%) in ωB97M(2) and 0.35 (15%) in CCSD(T). So ωB97M-V missed our pass mark (0.5 eV and 15%). On the 26 reactions by which the slabs' methods were checked, the mean absolute error was 0.72 eV (21% of the mean size) in ωB97M-V, 0.85 (25%) in ωB97M(2) and 0.32 (9.4%) in CCSD(T). On the 3 that burn ligands, the mean absolute error was 1.68 eV (2.7% of the mean size) in ωB97M-V, 1.68 (2.7%) in ωB97M(2) and 0.32 (2.1%) in CCSD(T) (on the 1 that gave a value). No scored case had Rh or Ir. The double hybrid ωB97M(2) can break down on Ni and Co complexes: it gives 4.0 eV for Ni(CO)4 → Ni + 4 CO, over twice CCSD(T)'s 1.9. No scored case had Co.", "enthalpy_at_25_°C_eV": {"CCSD(T)": -1.21, "ωB97M-V": -1.39, "ωB97M(2)": -1.07}}}, "doses": [{"dose": "NiCl2", "sum": "NiCl2(g) + Si* → Ni(s) + SiCl2(g)", "steps": [{"step": "NiCl2(g) → NiCl2*", "rev-vdW-DF2": [-3.18, 0.0, 3.4], "r²SCAN+rVV10": [0.0], "optB88-vdW": [-3.14, 0.0, 3.5], "RPBE": [-1.83, 0.0, 3.9]}, {"step": "NiCl2* + Si* → NiCl* + SiCl*", "note": "Its top is the highest of several saddles.", "rev-vdW-DF2": [0.13, 0.16, 11.0, 11.3, 11.5], "r²SCAN+rVV10": [0.22, 0.22, 10.4, 10.8, 11.1], "optB88-vdW": [0.11, 0.2, 10.6, 10.9, 11.2], "RPBE": [-0.27, 0.07, 12.0, 12.1, 12.2], "bonds_at_the_saddle": "Ni–Cl 2.19 Å, Cl–Si 2.48 Å", "log10_prefactor": 12.7}, {"step": "NiCl* → Ni* + Cl*", "rev-vdW-DF2": [0.01, 0.23, 9.9, 10.4, 10.7], "r²SCAN+rVV10": [-0.02, 0.14, 10.9, 11.2, 11.4], "optB88-vdW": [0.05, 0.28, 9.5, 10.0, 10.4], "RPBE": [0.12, 0.37, 8.5, 9.1, 9.6], "bonds_at_the_saddle": "Ni–Cl 2.77 Å", "log10_prefactor": 12.4}, {"step": "SiCl* + Cl* → SiCl2*", "rev-vdW-DF2": [0.58, 0.71, 5.5, 6.8, 7.8], "r²SCAN+rVV10": [0.67, 0.82, 4.3, 5.8, 6.9], "optB88-vdW": [0.53, 0.67, 5.9, 7.1, 8.0], "RPBE": [0.43, 0.64, 6.2, 7.4, 8.2], "bonds_at_the_saddle": "Si–Cl 2.54 Å", "log10_prefactor": 13.1}, {"step": "SiCl2* → SiCl2(g)", "rev-vdW-DF2": [2.85, 2.85, -12.9, -7.8, -4.3], "r²SCAN+rVV10": [3.3, 3.3, -17.7, -11.8, -7.6], "optB88-vdW": [2.81, 2.81, -12.4, -7.4, -3.9], "RPBE": [2.0, 2.0, -0.3, 2.1], "log10_prefactor": 17.2}, {"step": "Ni* → Ni(s)", "reaction_energy_eV": {"rev-vdW-DF2": -1.17, "r²SCAN+rVV10": -1.26, "optB88-vdW": -1.11, "RPBE": -1.05}}]}, {"dose": "SiH4", "sum": "SiH4(g) → 2 H2(g) + Si*", "steps": [{"step": "SiH4(g) → SiH4*", "rev-vdW-DF2": [-1.83, 0.0, 5.2, 5.1, 5.1], "r²SCAN+rVV10": [-2.15, 0.0, 5.2, 5.1, 5.1], "optB88-vdW": [-1.59, 0.0, 5.2, 5.1, 5.1], "RPBE": [-1.0, 0.0, 5.2, 5.1, 5.1]}, {"step": "SiH4* → SiH* + 3 H*, with no saddle by assumption", "note": "Many starts of SiH4* fell apart as they relaxed on the learned potential PET-MAD, so the simulation lets it split and rejoin with no saddle, beside any path that has one. DFT didn't test that.", "reaction_energy_eV": {"rev-vdW-DF2": -1.01, "r²SCAN+rVV10": -0.78, "optB88-vdW": -1.0, "RPBE": -0.9}}, {"step": "SiH* → Si* + H*", "rev-vdW-DF2": [-0.17, 0.58, 7.3, 8.3, 9.0], "r²SCAN+rVV10": [-0.13, 0.59, 7.2, 8.2, 9.0], "optB88-vdW": [-0.14, 0.59, 7.2, 8.3, 9.0], "RPBE": [-0.06, 0.62, 6.9, 8.0, 8.7], "bonds_at_the_saddle": "Si–H 1.54 Å", "log10_prefactor": 13.4}, {"step": "2 H* → H2*, with no saddle by assumption", "times": "2", "note": "Many starts of H2* fell apart as they relaxed on the learned potential PET-MAD, so the simulation lets it split and rejoin with no saddle, beside any path that has one. DFT didn't test that.", "reaction_energy_eV": {"rev-vdW-DF2": 0.82, "r²SCAN+rVV10": 0.85, "optB88-vdW": 0.79, "RPBE": 0.76}}, {"step": "H2* → H2(g)", "times": "2", "rev-vdW-DF2": [0.26, 0.26, 11.8, 12.2, 12.4], "r²SCAN+rVV10": [0.35, 0.35, 10.9, 11.4, 11.7], "optB88-vdW": [0.2, 0.2, 12.5, 12.7, 12.9], "RPBE": [0.0, 0.0, 13.0, 13.1, 13.1], "log10_prefactor": 14.4}]}]}, "competing_reactions": {"fastest_steps_of_each_reactant_and_ligand": {"NiCl2*": [{"step": "NiCl2* + Si* → NiCl* + SiCl*", "values": "as above"}, {"step": "NiCl2* → NiCl* + Cl*", "rev-vdW-DF2": [0.14, 0.32, 9.3, 9.8, 10.3], "r²SCAN+rVV10": [0.07, 0.27, 9.8, 10.3, 10.6], "optB88-vdW": [0.14, 0.32, 9.3, 9.9, 10.3], "RPBE": [0.12, 0.31, 9.4, 10.0, 10.4], "bonds_at_the_saddle": "Ni–Cl 2.81 Å", "log10_prefactor": 12.7}, {"step": "NiCl2* + H* → NiCl* + HCl*", "note": "Its top is the highest of several saddles.", "rev-vdW-DF2": [1.83, 1.87, -5.4, -1.8, 0.7], "r²SCAN+rVV10": [2.04, 2.1, -7.9, -3.9, -1.1], "optB88-vdW": [1.77, 1.78, -4.5, -1.0, 1.4], "RPBE": [1.53, 1.53, -1.3, 1.8, 3.9], "bonds_at_the_saddle": "Ni–Cl 3.53 Å, Cl–H 1.30 Å", "log10_prefactor": 14.6}, {"step": "NiCl2* → NiCl2(g)", "rev-vdW-DF2": [3.18, 3.18, -16.5, -10.7, -6.7], "r²SCAN+rVV10": [-17.1, -11.3, -7.2], "optB88-vdW": [3.14, 3.14, -16.1, -10.4, -6.4], "RPBE": [1.83, 1.83, -2.2, 1.1, 3.3], "log10_prefactor": 17.2}], "SiH4*": [{"step": "SiH4* → SiH* + 3 H*, with no saddle by assumption", "values": "as above"}, {"step": "SiH4* → SiH4(g)", "rev-vdW-DF2": [1.83, 1.83, -5.1, -1.7, 0.7], "r²SCAN+rVV10": [2.15, 2.15, -8.5, -4.5, -1.7], "optB88-vdW": [1.59, 1.59, -2.6, 0.4, 2.5], "RPBE": [1.0, 1.0, 3.7, 5.6, 6.9], "log10_prefactor": 14.4}]}, "the_precursor_alone": {"about": "One dose and purge of the precursor on the clean face at 400 °C, in rev-vdW-DF2's simulation.", "gases_given_off_less_taken_up_per_nm2": {"NiCl2(g)": -6.2, "Cl2(g)": 2.3, "[NiCl2]2(g)": -0.019}, "left_on_each_nm2": {"Cl*": 7.7}, "doubt": "For its gases to leave at 400 °C, the model's crowding has to weaken their binding: Cl2's by at least 2.2 eV. On a real face they may stay, or react in another way.", "one_of_its_routes": "NiCl2(g) → Ni(s) + 2 Cl*", "steps": [{"step": "NiCl2(g) → NiCl2*", "values": "as above"}, {"step": "NiCl2* → NiCl* + Cl*", "values": "as above"}, {"step": "NiCl* → Ni* + Cl*", "values": "as above"}, {"step": "Ni* → Ni(s)", "values": "as above"}]}, "by_thermodynamics": {"about": "Each reactant's most favourable overall reaction by itself or with the film, whatever its rate, among the calculated solids and this network's gases, by rev-vdW-DF2's free energy at 300 °C.", "NiCl2": {"reaction": "NiCl2(g) → NiCl2(s)", "electronic energy, and free energy at 200, 300 and 400 °C with each gas at 1 bar, in eV": {"rev-vdW-DF2": [-2.03, -1.04, -0.84, -0.64], "r²SCAN+rVV10": [-2.61, -1.61, -1.41, -1.22], "optB88-vdW": [-2.18, -1.18, -0.99, -0.79], "RPBE": [-0.91, 0.09, 0.29, 0.48]}, "agreement": "The functionals disagree on the sign at 300 °C, where they differ by up to 1.70 eV, or 193% of its mean size."}, "SiH4": {"reaction": "3 Ni(s) + SiH4(g) → Ni3Si(s) + 2 H2(g)", "electronic energy, and free energy at 200, 300 and 400 °C with each gas at 1 bar, in eV": {"rev-vdW-DF2": [-2.02, -2.55, -2.65, -2.76], "r²SCAN+rVV10": [-1.96, -2.5, -2.59, -2.7], "optB88-vdW": [-1.74, -2.27, -2.37, -2.48], "RPBE": [-1.72, -2.25, -2.35, -2.46]}, "agreement": "The functionals agree on the sign at 300 °C, where they differ by up to 0.30 eV, or 12% of its mean size."}}, "decomposition_in_the_gas": {"method": "Single points in Gaussian bases in our DFT code, on PBE0-D3(BJ) structures, for the single steps that a search with the learned potential OrbMol-v2 found likeliest. Saddles have transition-state theory's rates, and bonds that break without one a ceiling, from rejoining at every collision. The rates are for 10 Pa of the vapour in 100 Pa of N2, and are forward ones alone, so less is lost where the products rejoin. Surfaces, chains and routes of several steps aren't counted, and can be far faster. Against 5 measured rates of silanes' and aluminium alkyls' eliminations at high pressure, the rates were off by a mean factor of 18.1 in ωB97M-V, 19.8 in PBE0-D3(BJ) and 86.0 in r²SCAN-D4. As free-energy barriers, in ωB97M-V, 8 differences between them of over 0.2 eV (0.68 on average) were 29% off, and 100% had the right sign. So ωB97M-V missed our pass mark (tenfold, with differences under 50% off and 85% right in sign). No transition metal's rate was checked, nor the slowing at low pressure. These rates aren't in the simulation.", "NiCl2": {"fastest_at_400_°C": "NiCl2 → NiCl + Cl", "doubts": ["These are the rates of the route through single NiCl2 alone, and neither the vapour's rate nor a ceiling on it: at 300 °C it's mostly oligomers, which may decompose far faster by themselves."], "log10 of the calculated channels' forward rate per second at 200, 300 and 400 °C": {"ωB97M-V": [-29.8, -21.9, -16.8], "PBE0-D3(BJ)": [-31.4, -23.2, -17.9], "r²SCAN-D4": [-35.1, -26.2, -20.6], "ωB97M(2)": [-28.6, -20.9, -16.0], "CCSD(T)": [-32.5, -24.1, -18.7]}, "notes_on_the_results": {"doubts": ["The splitting of Ni2Cl4 isn't counted as decomposition. In ωB97M-V, under 0.1% of the formula units in 10 Pa are single NiCl2 at 100 °C, and 96.7% at 400 °C. The total lacks their reactions with each other, and the oligomers' own channels."]}}, "SiH4": {"fastest_at_400_°C": "SiH4 → SiH2 + H2", "doubts": ["This molecule is one of the check's. At 837 °C and high pressure, ωB97M-V's rate for single molecules is 7.4 times too slow."], "log10 of the calculated channels' forward rate per second at 200, 300 and 400 °C": {"ωB97M-V": [-13.9, -9.4, -6.3], "PBE0-D3(BJ)": [-14.8, -10.2, -6.9], "r²SCAN-D4": [-15.2, -10.5, -7.2], "ωB97M(2)": [-14.9, -10.2, -7.0], "CCSD(T)": [-14.4, -9.8, -6.7]}}}}, "simulated_growth": {"about": "Simulated every 25 °C. Growth is the metal's atoms a nm² in the last cycle, and counts from 0.15. It's unlimited, as in chemical vapour deposition, if it's over 30 or if a dose of the precursor by itself still deposits over a quarter as much after 200 to 1,900 s of it, on the shared steps, which lack any traps or routes that this cycle's add. That deposit may then still be changing, by tenfold or more. What one reactant deposits otherwise is named at about that share, and etching is a net loss of the metal. Such rates assume an endless supply of gas. Self-limited growth needn't be saturated, since the cycle may clear the residues that stop a reactant by itself. A window is where growth is self-limited, the metal's share of the deposit is within 9 at.% of the film's, the precursor doesn't go on depositing with its residues, and no foreign solid is named. One is named only if it's favoured at the end of every dose (in unlimited growth, of the precursor's), among the elements and the incomplete set of compounds, nearly all binary, that were calculated. The face also has to hold over one atom a nm² of each of its foreign elements, even if only in whole ligands, so a solid may be favoured within a window too. Of several, the one that gains most for each of its atoms is named, though another may be more stable. All four functionals put every checked deposition from a halide, a carbonyl or RuO4 too far uphill, by about half of its enthalpy's mean size, so a lack of growth, or etching, may be false even where they agree.", "doubt": "For this halide the functionals may err downhill. rev-vdW-DF2's enthalpy of NiCl2(g) → Ni(s) + Cl2(g) at 25 °C is 0.29 eV, 63% under CCSD(T)'s 0.78 (which uses the metal's measured sublimation), and optB88-vdW's is near it. So their growth, above all by the precursor alone, may be false or begin too cold. In rev-vdW-DF2 NiCl2's dose is over 10,000 times its vapour pressure at 50 to 275 °C, so it would probably just condense there. The model doesn't let it, so any growth there may be false. At 300 to 375 °C in optB88-vdW growth counts as unlimited only because it's over 30 atoms a nm². It may be saturated, since one layer of Si or B can reduce about 40. Whether rev-vdW-DF2 has a window rests on which adsorbates are assumed to crowd each other.", "rev-vdW-DF2": {"outcomes": {"50 °C": "self-limited growth, with solid NiSi favoured", "75 to 125 °C": "self-limited growth, with solid Ni2Si favoured", "150 °C": "self-limited growth, with solid Ni31Si12 favoured", "175 to 350 °C": "self-limited growth", "375 to 650 °C": "unlimited growth"}, "°C": [100, 150, 200, 250, 300, 350, 400], "Ni in a cycle": [16, 24, 27, 28, 29, 30, 32], "Ni from the precursor alone": [0.02, 0, 0, 0, 0.053, 0.41, 2.3]}, "r²SCAN+rVV10": {"outcomes": {"50 to 150 °C": "no growth of Ni, with solid Si favoured", "175 to 200 °C": "self-limited growth, with solid Ni2Si favoured", "225 to 650 °C": "self-limited growth"}, "°C": [100, 150, 200, 250, 300, 350, 400], "Ni in a cycle": [0, 0.051, 22, 27, 28, 28, 29], "Ni from the precursor alone": [0.013, 0, 0, 0, 0, 0, 0], "at_150_°C_where_the_cycles_give_no_growth": {"left_on_each_nm2": {"Si*": 19, "Cl*": 8.4}, "most_limiting_step": "Cl* + Si* → SiCl*, in the dose and purge of NiCl2. Its barrier on the bare face is 0.73 eV. Made ten times faster both ways, it raises the growth a few cycles later from 0.051 to 16, the most of 6 tried that pile up no residue. Over the last 20 of 200 more cycles the mean growth is 16 with that haste, and 0.051 without."}}, "optB88-vdW": {"outcomes": {"50 °C": "self-limited growth, with solid NiSi favoured", "75 to 100 °C": "self-limited growth, with solid Ni2Si favoured", "125 to 150 °C": "self-limited growth, with solid Ni31Si12 favoured", "175 to 275 °C": "self-limited growth", "300 °C": "unlimited growth, with solid NiCl2 favoured", "325 to 650 °C": "unlimited growth"}, "°C": [100, 150, 200, 250, 300, 350, 400], "Ni in a cycle": [16, 26, 27, 29, 30, 31, 31], "Ni from the precursor alone": [0.017, 0, 0, 0, 0.028, 0.22, 1.1]}, "RPBE": {"outcomes": {"50 to 75 °C": "no growth of Ni, with solid Si favoured", "100 °C": "self-limited growth, with solid Ni2Si favoured", "125 °C": "self-limited growth, with solid Ni31Si12 favoured", "150 °C": "self-limited growth, with solid Ni3Si favoured", "175 °C": "self-limited growth, with solid Ni31Si12 favoured", "200 °C": "self-limited growth, with solid Ni3Si favoured", "225 to 650 °C": "self-limited growth"}, "°C": [100, 150, 200, 250, 300, 350, 400], "Ni in a cycle": [17, 20, 21, 21, 22, 21, 21], "Ni from the precursor alone": [0, 0, 0, 0, 0, 0, 0], "at_75_°C_where_the_cycles_give_no_growth": {"left_on_each_nm2": {"Si*": 19, "Cl*": 5.9}, "most_limiting_step": "Cl* + Si* → SiCl*, in the dose and purge of NiCl2. Its barrier on the bare face is 0.54 eV. Made ten times faster both ways, it raises the growth a few cycles later from 0.032 to 2, the most of 11 tried that pile up no residue. Over the last 20 of 200 more cycles the mean growth is 2.4 with that haste, and 0.032 without."}}, "rev-vdW-DF2, if every adsorbate crowds every other": {"50 to 250 °C": "no growth of Ni, with solid Ni2Si favoured", "275 °C": "no growth of Ni, with solid NiSi favoured", "300 °C": "no growth of Ni, with solid Ni2Si favoured", "325 to 650 °C": "no growth of Ni, with solid NiSi favoured"}, "rev-vdW-DF2, if a metal atom can join or leave the film with one halogen, as at a kink": {"50 °C": "self-limited growth, with solid Ni2Si favoured", "75 °C": "self-limited growth, with solid Ni3Si favoured", "100 °C": "self-limited growth, with solid Ni2Si favoured", "125 to 325 °C": "self-limited growth", "350 to 650 °C": "unlimited growth"}}, "one_simulated_cycle": {"about": "Cycle 3 of rev-vdW-DF2's simulation at 275 °C, on each nm². Only the largest amounts are given.", "doses": [{"dose": "NiCl2", "gases_given_off_less_taken_up": {"NiCl2(g)": -22, "SiCl2(g)": 11, "SiCl4(g)": 6.1}, "left_after_its_purge": {"Cl*": 8.2, "SiCl3*": 1.9, "SiCl2*": 0.075}}, {"dose": "SiH4", "gases_given_off_less_taken_up": {"H2(g)": 40, "SiH4(g)": -22, "SiH2Cl2(g)": 2.7, "SiH3Cl(g)": 0.98, "SiCl2(g)": 0.74, "SiHCl3(g)": 0.55}, "left_after_its_purge": {"Si*": 19, "Cl*": 4.7}}]}, "simulated_window_up_to_400_°C": {"rev-vdW-DF2": "175 to 350 °C", "r²SCAN+rVV10": "225 to 400 °C", "optB88-vdW": "175 to 275 °C", "RPBE": "225 to 400 °C", "agreement": "All have one, and share 225 to 275 °C.", "rev-vdW-DF2, if every adsorbate crowds every other": "none", "rev-vdW-DF2, if the steps whose tops weren't found have no barrier": "175 to 350 °C", "rev-vdW-DF2, if a metal atom can join or leave the film with one halogen, as at a kink": "125 to 325 °C", "caveat": "Within rev-vdW-DF2's window, a long dose of the precursor by itself favours solid NiCl2. So it would condense at this pressure.", "solids_within_a_cycle": "At 275 °C rev-vdW-DF2 favours solid Si after SiH4, by 2.11 eV an atom. The model keeps such atoms on top, for another dose to remove, so a real film may be less pure, or that solid.", "self-limited growth, without the window's other conditions": {"rev-vdW-DF2": "50 to 350 °C", "r²SCAN+rVV10": "175 to 400 °C", "optB88-vdW": "50 to 275 °C", "RPBE": "100 to 400 °C"}}}